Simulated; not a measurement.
{"formula": "AgCu2RuF8", "space_group": "P-1", "property": "relaxed structure and formation energy", "method": {"name": "r²SCAN", "program": "dft", "known_error": "On oxides and halides in our tests, it missed measured formation enthalpies by 0.07 eV per atom and volumes by 1% on average. Its competing phases and elements may have used any of our builds. Put on one zero, their energies agreed within 0.13 meV per atom in nine of ten, but about one magnetic run in fifty ended in another state."}, "notes": ["A learned potential took the relaxation's first steps, and DFT finished it. No distortion of lower symmetry was looked for, except any that an order of spins or orbitals brings, so the crystal may be unstable against one.", "The hull is built from a list of measured and predicted phases of these elements, in the same method. Most of those were relaxed by a learned potential and then loosely by DFT, which in a few left the potential's cell as it was.", "In our tests the cohesive energies of 22 transition metals missed by 0.4 eV per atom on average, and a compound carries its elements' errors in proportion.", "A label such as F1 counts that element's sites, in the structure's order.", "The formation energy is relative to fcc Ag, fcc Cu, hcp Ru and F₂ molecules.", "Our list of phases has no other structure of this formula, so none was compared.", "The calculation leaves out spin–orbit coupling, which is strong on Ru, and can change or remove the moments, and with them the order and any gap.", "r²SCAN can choose the wrong magnetic order, or give one to a crystal that really has none."], "caution": "Some of these results are doubtful; see the notes after them.", "values": {"formation_energy_eV_per_atom": -1.7, "energy_above_hull_meV_per_atom": 51, "cohesive_energy_eV_per_atom": 3.7, "band_gap_eV": 0.14, "gap_is_direct": false, "least_direct_gap_eV": 0.15, "density_g_per_cm3": 5.17, "volume_Å3_per_atom": 13.06, "magnetic_order": "ferromagnetic", "kind_of_order_is_decided_in_this_method": false, "net_moment_μB_per_formula_unit": 3.0, "dimensions_of_bonding": 3, "is_polar": false, "nearest_neighbours_Å": {"Cu–F": 1.88, "Ru–F": 1.97, "Ag–F": 2.28}, "neighbours": {"Ag": "6 F (2 at 2.28, 2 at 2.43 and 2 at 2.46 Å)", "Cu": "5 F at 1.88 to 2.21 Å", "Ru": "6 F (4 at 1.97 and 2 at 2.01 Å) [RuF₆ octahedron, angles 86 to 94°]", "F1 and F2": "1 Ru at 1.97 to 2.01 Å, 1 Cu at 1.98 to 1.99 Å (Ru–F–Cu 138 to 145°) and 1 Ag at 2.43 to 2.46 Å", "F3": "1 Cu at 1.92 Å and 1 Ru at 1.97 Å (Cu–F–Ru 130°)", "F4": "2 Cu at 1.88 and 2.21 Å and 1 Ag at 2.28 Å"}, "shortest_distances_of_other_pairs_Å": {"Cu–Cu": 3.26, "Ag–Ru": 3.47, "Cu–Ru": 3.52, "Ag–Cu": 3.64}, "lowest_mixture_of_other_formulas": [{"formula": "CuRuF6", "space_group": "P-1", "share_of_atoms": 0.583, "formation_energy_eV_per_atom": -1.937, "structure_is_from": "OQMD"}, {"formula": "CuF2", "space_group": "P2_1/c", "share_of_atoms": 0.281, "formation_energy_eV_per_atom": -1.833, "structure_is_from": "the Materials Project"}, {"formula": "Ag2F", "space_group": "P-3m1", "share_of_atoms": 0.125, "formation_energy_eV_per_atom": -0.847, "structure_is_from": "the Materials Project"}, {"formula": "Ru", "share_of_atoms": 0.01}], "energy_above_that_mixture_meV_per_atom": 51}, "structure": {"cell": {"a": 4.781, "b": 4.806, "c": 6.945, "alpha": 82.88, "beta": 82.42, "gamma": 85.81}, "sites": [["Ag", "1a", 0, 0, 0], ["Cu", "2i", 0.4729, 0.4806, 0.238], ["Ru", "1b", 0, 0, 0.5], ["F", "2i", 0.2168, 0.8058, 0.7054], ["F", "2i", 0.2537, 0.838, 0.2822], ["F", "2i", 0.2511, 0.3127, 0.4687], ["F", "2i", 0.3044, 0.3493, 0.9833]], "relaxed_in": "r²SCAN", "before_relaxation": {"source": "a calculated one from the Alexandria database", "space_group": "P-1", "cell": {"a": 4.888, "b": 4.915, "c": 7.097, "alpha": 83.33, "beta": 83.27, "gamma": 86.75}, "sites": [["Ag", "1a", 0, 0, 0], ["Cu", "2i", 0.4678, 0.4722, 0.2323], ["Ru", "1b", 0, 0, 0.5], ["F", "2i", 0.1973, 0.7939, 0.7046], ["F", "2i", 0.2261, 0.8217, 0.2927], ["F", "2i", 0.2685, 0.2904, 0.466], ["F", "2i", 0.318, 0.3288, 0.9835]]}}, "notes_on_the_results": {"notes": ["Through its 6 F, Ag shares edges with 2 Ru, and corners with 8 Cu. Through its 5 F, Cu shares an edge with 1 Cu, and corners with 4 Ag and 3 Ru. Through its 6 F, Ru shares edges with 2 Ag, and corners with 6 Cu.", "The magnetic order is undecided, since the lowest states are too close to rank with confidence.", "The gap depends on the order: in r²SCAN and on the same k-points, another state, with opposed spins and no net moment, has a gap that is 0.11 eV wider.", "The band gap is indirect, from a point near k = (−0.19, 0.3, 0.05) to a point near k = (0.15, −0.24, 0.08). At their nearest, the two edges' k-points lie 0.15 Å⁻¹ apart. Both edges of the gap belong to the minority spin. The least direct gap within one spin lies at a point near k = (0.18, −0.28, 0.01). Here k is in the reciprocal axes of the conventional cell.", "Without a U, the gap in r²SCAN of a compound with moments on an open d shell can be several times too narrow."]}, "run_times": {"relaxation_and_ground_state": ["The learned potential PET-MAD, first guess at the structure, which DFT may not use (12 atoms): 14 s on 4 vCPUs (AMD EPYC).", "r²SCAN single point, 2 runs (12 atoms): 9 s (126 k-points, light settings) and 23 s (64 k-points, spin-polarised) on 4 vCPUs (AMD EPYC).", "r²SCAN single point, 29 runs (spin-polarised): from 9 s (12 atoms, 144 k-points, light settings) to 55 s (48 atoms, 48 k-points, light settings) on 16 vCPUs (AMD EPYC), summing to 11 min.", "r²SCAN relaxation (12 atoms, 280 k-points, spin-polarised, 10 steps): 67 s on 16 vCPUs (AMD EPYC).", "r²SCAN single point with band energies, 3 runs (12 atoms, 288 k-points, spin-polarised): from 24 s (bands at 30 k-points) to 31 s (bands at 414 k-points) on 16 vCPUs (AMD EPYC), summing to 83 s.", "Together these used 3.7 vCPU-hours."]}}